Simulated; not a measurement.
{"compound": "Zn4(C4H10NO)3(OMe)(Me)4", "formula": "C17H45N3O4Zn4", "g_per_mol": 617.1, "ligands_with_charges_guessed_from_their_bond_lengths": {"C4H10NO": "CCN([O-])CC, bound by 1 N and 1 O to 3 metal atoms", "OMe": "C[O-], bound by 1 O to 3 metal atoms", "Me": "[CH3-], bound by 1 C"}, "crystal": "The start is a measured structure (at 153 K, Ullrich et al., 2011, doi:10.1039/c0dt01100b; COD 7014732). As it's used here, it's in R3 and is made of molecules, with 1 C17H45N3O4Zn4 in a primitive cell.", "method": "Plane-wave PAW DFT in VASP 6.6.1, at 520 eV, without spin–orbit coupling. rev-vdW-DF2 relaxed the crystal, with its cell and in its starting symmetry unless a mode at Γ proved clearly unstable, and the free molecule. r²SCAN-D4, r²SCAN+rVV10 and, in all but the dearest crystals, PBE0-D4 are single points on those structures. The compound is taken to stay this crystal and to evaporate whole: melting, other crystal forms, the loss of a ligand and decomposition weren't calculated, so a value doesn't show that it can be sublimed. Each molecule is in a cube that keeps it over 9 Å from its images, with a dipole correction. The crystal's k-mesh is 2×2×2 for its energies, in a primitive cell of 8.8×8.8×8.8 Å. PBE0's exact exchange is cut off at 7 Å in both phases. No larger or smaller molecule was tried in the vapour. Every method shares rev-vdW-DF2's harmonic vibrations. The crystal has no thermal expansion or disorder, which overstates the entropy of sublimation and the pressure. The gas is ideal, with one conformer and any mirror image. Above its melting point the real pressure is the liquid's, which is lower. The vibrations come from finite differences, of 0.015 Å in the gas and 0.015 Å in the crystal, in a cell of 146 atoms at one k-point, with Phonopy and no dipole–dipole correction. Imaginary modes count as real, and none as under 8 cm⁻¹. By our own approximation, each group that can turn has a weak further spring, so that its entropy tends to a free rotor's and doesn't grow without limit.", "known_errors": ["In a check against measurements, rev-vdW-DF2 met our marks for enthalpies and temperatures, but missed our mark for changes between like compounds. They're mostly halides, carbonyls, cyclopentadienyls and β-diketonates, with no amide or alkoxide. Some vibrations, single points and gases' shapes were redone after its first scores.", "On 69 measured crystals the enthalpy's mean error was 13% in rev-vdW-DF2, 13% in r²SCAN-D4, 19% in r²SCAN+rVV10 and 11% in PBE0-D4, with biases of +8%, +3%, +17% and +3%. Part of that is the measurements', as two of one compound differ by 13% on average, in the 39 that have several. In rev-vdW-DF2 the change between 92 like pairs was off by 14 kJ/mol (81% of its mean size), with the right sign in 40 of the 53 changes of 10 kJ/mol or more.", "On 29, the kelvins at which a measured pressure is reached were off by 8%, 12%, 8% and 12%, in that order of methods, and the pressures by a mean 1.0, 1.6, 1.0 and 1.7 powers of ten. For the 16 metal-organics, hypothetical packings included, log10 of the calculated pressure over the measured one averaged +1.2, +1.9, +0.1 and +2.4, and 9 M(acac)3's entropies of sublimation were 12 to 20% too high, which r²SCAN+rVV10's high enthalpies offset.", "Hypothetical packings were off by 24% in 25 enthalpies and 15% in 6 temperatures, in rev-vdW-DF2. The worst temperature, ZrBr4's, was off by -44%.", "A second DFT program, our DFT code, repeated 44 early crystals' static energies on the same structures. It differed by a mean 1.5% in r²SCAN+rVV10, but was always lower in rev-vdW-DF2: by 4 to 7% for compounds with carbon, and by up to 18% for halides.", "In small crystals, 680 eV (six tested) or finer grids (five) moved the static energies by 0.6% at most. Another 3 Å on the least vacuum and the mesh's least repeat (eleven) moved them by up to 0.3%, or 2% in SbI3. A larger cell for the vibrations moved six crystals' entropies by up to 1.6%, and their lowest optical modes by up to 7%, but in 39 whose first cell had forces of over 0.04 eV/Å it moved the entropy by up to 6%, and in 17 of those a low mode by 10 to 58%. ", "For a random 30 early molecules of over 35 atoms, a longer search of the gas's shapes, from another seed, gained at most 0.6 kJ/mol (0.3% of the static energy). "], "spin": {"net_unpaired_electrons": "0", "about": "No other spin of the crystal's own molecule was calculated."}, "sublimation": [{"change": "Zn4(C4H10NO)3(OMe)(Me)4, crystal → Zn4(C4H10NO)3(OMe)(Me)4, gas", "static_energy_kJ_per_mol": {"rev-vdW-DF2": 143.2, "r²SCAN-D4": 128.3, "r²SCAN+rVV10": 149.1, "PBE0-D4": 120.8, "range": "28.3 kJ/mol, 21% of their mean size"}, "enthalpy_at_298_K_kJ_per_mol": {"rev-vdW-DF2": 139.8, "r²SCAN-D4": 125.0, "r²SCAN+rVV10": 145.8, "PBE0-D4": 117.5, "range": "28.3 kJ/mol, 21% of their mean size"}, "entropy_at_298_K_and_1_bar_J_per_mol_K": 249, "zero_point_change_kJ_per_mol": -3.2}], "vapour_pressure_over_the_crystal": {"°C": [25, 150, 200, 250], "log10_Pa": {"r²SCAN-D4": [4.1, 5.4], "r²SCAN+rVV10": [-7.5, 0.0, 1.8, 3.3], "PBE0-D4": [-2.6, 3.4, 5.0, 6.2]}, "K_at_which_it_is_133_Pa_(1_Torr)": {"rev-vdW-DF2": 462, "r²SCAN-D4": 412, "r²SCAN+rVV10": 482, "PBE0-D4": 387, "range": "95 K, 22% of their mean size"}}, "parts_of_the_first_static_energy_kJ_per_mol": {"parting_the_rigid_molecules_in_rev-vdW-DF2": 151.8, "their_relaxing_in_the_gas_in_rev-vdW-DF2": -8.7, "the_D4_term_of_r²SCAN-D4": 90.0, "the_D4_term_of_PBE0-D4": 140.4}, "in_rev-vdW-DF2": {"mean_bonds_Å": {"measured": {"Zn–O": 2.054, "Zn–C": 1.97, "Zn–N": 2.092}, "relaxed_crystal": {"Zn–O": 2.083, "Zn–C": 1.968, "Zn–N": 2.117}, "gas": {"Zn–O": 2.085, "Zn–C": 1.966, "Zn–N": 2.117}}, "crystal": {"density_g_per_cm3": 1.576, "short_contacts_between_molecules_Å": {"C···H": 2.82, "H···H": 2.39, "C···C": 3.59, "Zn···C": 4.37}, "lowest_optical_modes_at_Γ_cm-1": "32 32 45 60 68 68 78 86 86 88 99 99", "space_group": "R3", "hall_symbol": "R 3", "cell_Å_and_degrees": [11.337, 11.337, 17.528, 90.0, 90.0, 120.0], "fractional_sites": "Zn 0.3333 0.6667 0.8020; Zn 0.3148 0.8305 0.9535; O 0.4377 0.8476 0.8649; O 0.3333 0.6667 0.9980; N 0.1362 0.7039 0.8903; C 0.4348 0.5546 0.5027; C 0.5486 0.8771 0.2466; C 0.7799 0.0958 0.1534; C 0.6860 0.9857 0.2777; C 0.3333 0.6667 0.0800; C 0.3333 0.6667 0.6896; C 0.3297 0.9638 0.0304; H 0.4274 0.5984 0.4481; H 0.6783 0.1989 0.2038; H 0.8595 0.2996 0.1992; H 0.5068 0.9185 0.2044; H 0.4749 0.8348 0.2939; H 0.5567 0.7934 0.2201; H 0.6889 0.0156 0.1237; H 0.5348 0.4572 0.4494; H 0.6824 0.0759 0.2979; H 0.0480 0.6121 0.9939; H 0.2420 0.6663 0.1022; H 0.5798 0.2389 0.3338; H 0.4185 0.9937 0.0680; H 0.2387 0.9221 0.0673; H 0.0089 0.3907 0.3369"}, "gas": {"Zn4(C4H10NO)3(OMe)(Me)4": {"search": "The learned potential OrbMol-v2 relaxed 40 shaken starts, with any groups turned, and no other isomer tried. DFT relaxed the shape that it has in the crystal's start, and the potential's lowest. They ended within 0.3 kJ/mol.", "ligand_atoms_at_bonding_distance": "Zn has 1 C and 3 O; Zn has 1 C and 1 N and 2 O (×3)", "dipole_D": 0.87, "symmetry_within_0.3_Å": {"symmetry_number": 3, "is_chiral": true}, "lowest_modes_cm-1": "39 39 61 69 69 74 74 75 77 77 77 86", "structure_Å": "Zn 1.347 0.904 -0.954; Zn -1.683 1.225 0.447; Zn 0.660 -0.758 1.877; Zn -0.787 -1.681 -1.042; O 0.284 1.775 0.619; O 1.691 -0.862 0.109; O -0.383 0.155 -1.856; O -1.181 -0.792 0.837; N -1.484 1.090 -1.657; N 0.855 1.350 1.892; N 1.275 -2.006 -0.693; C -2.149 3.443 -2.203; C -2.604 0.221 -3.772; C 2.992 1.475 3.193; C -0.004 3.483 2.988; C 1.801 -3.144 -2.863; C 2.940 -3.481 0.549; C -1.074 2.367 -2.293; C -2.702 0.506 -2.279; C 2.266 1.812 1.897; C 0.050 1.960 2.984; C 2.095 -1.974 -1.931; C 1.501 -3.238 0.110; C -2.213 -1.484 1.567; C 2.753 1.846 -1.950; C -3.272 1.964 1.341; C 0.823 -1.874 3.489; C -2.016 -3.085 -1.667; H -1.725 4.402 -2.535; H -3.018 3.224 -2.842; H -2.503 3.568 -1.168; H -2.549 1.141 -4.372; H -3.497 -0.335 -4.094; H -1.719 -0.393 -3.991; H 4.064 1.686 3.068; H 2.884 0.409 3.446; H 2.632 2.072 4.044; H 0.967 3.936 3.239; H -0.733 3.817 3.741; H -0.324 3.860 2.007; H 2.307 -2.972 -3.824; H 0.722 -3.237 -3.059; H 2.165 -4.102 -2.463; H 3.601 -3.723 -0.296; H 2.966 -4.330 1.248; H 3.340 -2.597 1.065; H -0.777 2.170 -3.338; H -0.171 2.704 -1.759; H -3.528 1.198 -2.051; H -2.909 -0.427 -1.730; H 2.292 2.895 1.681; H 2.761 1.302 1.055; H 0.460 1.566 3.928; H -0.966 1.547 2.882; H 3.163 -1.927 -1.655; H 1.850 -1.029 -2.440; H 1.113 -4.075 -0.492; H 0.847 -3.152 0.992; H -3.169 -1.444 1.019; H -1.940 -2.543 1.713; H -2.361 -1.023 2.559; H 2.598 1.760 -3.037; H 2.768 2.919 -1.699; H 3.749 1.435 -1.720; H -3.469 1.468 2.306; H -4.177 1.844 0.723; H -3.151 3.041 1.542; H 0.173 -2.763 3.441; H 0.545 -1.315 4.397; H 1.858 -2.229 3.624; H -3.033 -2.950 -1.264; H -1.675 -4.087 -1.361; H -2.095 -3.084 -2.767"}}}, "run_times": ["r²SCAN single point on a molecule, to choose its spin, in VASP (73 atoms): 79 s on 32 vCPUs (AMD EPYC).", "rev-vdW-DF2 relaxation of a crystal and its cell in VASP (73 atoms): 227 s on 16 vCPUs (Intel Xeon).", "rev-vdW-DF2 force constants of a crystal by finite differences in VASP, 2 runs (146 atoms): 3,449 to 4,556 s each on 16 vCPUs (AMD EPYC).", "phonons and free energies from the force constants, in Phonopy (73 atoms): 3 s on 4 vCPUs (AMD EPYC).", "single points on a crystal, up to r²SCAN+rVV10, in VASP (73 atoms): 215 s on 16 vCPUs (AMD EPYC).", "single points on a crystal, up to PBE0, in VASP (73 atoms): 951 s on 16 vCPUs (Intel Xeon).", "rev-vdW-DF2 single point on a molecule in its crystal's shape, in VASP (73 atoms): 138 s on 32 vCPUs (Intel Xeon).", "a search of a molecule's shapes, with the learned potential OrbMol-v2 (73 atoms): 284 s on 8 vCPUs (AMD EPYC).", "rev-vdW-DF2 relaxation of a molecule in VASP, 2 runs (73 atoms): 339 to 660 s each on 32 vCPUs (AMD EPYC, Intel Xeon).", "rev-vdW-DF2 force constants of a molecule by finite differences in VASP, 7 runs (73 atoms): 1,105 to 2,062 s each on 32 vCPUs (AMD EPYC, Intel Xeon).", "single points on a molecule, up to r²SCAN+rVV10, in VASP (73 atoms): 729 s on 32 vCPUs (AMD EPYC).", "single points on a molecule, up to PBE0, in VASP (73 atoms): 468 s on 32 vCPUs (Intel Xeon)."]}